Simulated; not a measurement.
{"formula": "BiGaCrO5", "space_group": "C2/c", "property": "magnetocrystalline anisotropy and orbital moments", "method": {"name": "r²SCAN with spin–orbit coupling, by second variation with a local stand-in for r²SCAN's exchange–correlation kernel in the spins' response", "program": "dft", "known_error": "On 20 ferromagnetic metals in our tests, given their measured structures and orders, it had the measured easy direction for 15 and the anisotropy constant within a factor of two for 10, but another order can reverse its sign."}, "notes": ["The finest k-mesh has 1,960 points, with 112 empty bands and a smearing of 0.1 eV.", "An element's sites are numbered as they come in the structure.", "The remaining notes are on the crystal's structure and ground state.", "r²SCAN+U can choose the wrong magnetic order, or give one to a crystal that really has none."], "caution": "The crystal's structure or ground state is in some doubt; see the notes after the results.", "structure": {"cell": {"a": 6.667, "b": 8.931, "c": 7.068, "beta": 113.49}, "sites": [["Bi", "4e", 0, 0.3291, 0.25], ["Ga", "4e", 0, 0.6826, 0.25], ["Cr", "4a", 0, 0, 0], ["O", "4e", 0, 0.0615, 0.25], ["O", "8f", 0.1028, 0.2049, 0.5923], ["O", "8f", 0.193, 0.4512, 0.9254]], "relaxed_in": "r²SCAN+U (U = 1 eV on Cr)", "starting_structure": "a calculated one from the Alexandria database"}, "values": {"anisotropy_constant_MJ_per_m3": null}, "ground_state": {"method": "r²SCAN+U", "program": "dft", "energy_above_hull_meV_per_atom": 92, "magnetic_order": "ferromagnetic"}, "notes_on_the_results": {"notes": ["None of the figures below is given as a value, since it is an oxide or a halide that comes out as a metal, which is often false and then spoils the anisotropy.", "Spin–orbit coupling is added to the collinear state by second variation. In r²SCAN the spin moments within atomic spheres are Cr 1.81, O1 −0.17 μB. This calculation leaves out the U, so its moments and gap differ from the ground state's. The net spin moment gives μ₀M = 0.24 T.", "The easiest direction comes out as b. Spins along [1 0 0.55] cost 0.0237 meV per magnetic atom more, and along [1 0 −4], the hardest, 0.3948. The barrier between the first two is K = 0.039 MJ/m³, to within about 0.006 from the k-points and their smearing.", "Orbital moments within atomic spheres, in second variation, with the spins along b and then along [1 0 0.55], and positive where parallel to the atom's spin: Cr −0.030 and −0.036 μB.", "The remaining notes are on the crystal's structure and ground state.", "The crystal comes out as a metal with its U, which suits insulators: a U favours moments, and an order of charges or orbitals that would open a gap can be missed."]}, "run_times": {"this_property": ["r²SCAN single point with force-theorem magnetic anisotropy, 2 runs (16 atoms, 245 k-points, spin-polarised): 61 s and 4.5 min (1,960-point k-mesh for the non-self-consistent bands) on 16 vCPUs (AMD EPYC).", "pymatgen, Ewald sums of magnetic dipoles: 1 s on 4 vCPUs (AMD EPYC).", "Together these used 88 vCPU-minutes."]}}